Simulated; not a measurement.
{"formula": "PTeSe3", "space_group": "P2_1/c", "property": "relaxed structure and formation energy", "method": {"name": "r²SCAN+rVV10", "program": "dft", "known_error": "On layered crystals in our tests, it missed measured formation enthalpies by 0.08 eV per atom and volumes by 1.9% on average. Its competing phases and elements may have used any of our builds. Put on one zero, their energies agreed within 0.13 meV per atom in nine of ten, but about one magnetic run in fifty ended in another state."}, "notes": ["The values with spin–orbit coupling rest on a further run, with no atom moved. All the others leave it out.", "The hull is built from a list of measured and predicted phases of these elements, in the same method. Most of those were relaxed by a learned potential and then loosely by DFT, which in a few left the potential's cell as it was.", "A label such as Se1 counts that element's sites, in the structure's order.", "Our list of phases has no other structure of this formula, so none was compared.", "Without spin–orbit coupling, a narrow gap in r²SCAN+rVV10 of a compound of Sb, Te, Hg or Tl can be too wide as well as too narrow."], "values": {"formation_energy_eV_per_atom": -0.001, "energy_above_hull_meV_per_atom": 65, "cohesive_energy_eV_per_atom": 2.83, "band_gap_eV": 0.91, "gap_is_direct": false, "least_direct_gap_eV": 1.1, "density_g_per_cm3": 4.48, "volume_Å3_per_atom": 29.29, "magnetic_order": "none", "formation_energy_with_spin_orbit_eV_per_atom": -0.002, "band_gap_with_spin_orbit_eV": 0.93, "least_direct_gap_with_spin_orbit_eV": 1.1, "dimensions_of_bonding": 2, "is_polar": false, "nearest_neighbours_Å": {"P–Se": 2.14, "Te–Se": 2.6}, "neighbours": {"P": "3 Se (1 at 2.14, 1 at 2.23 and 1 at 2.26 Å) and 1 P at 2.23 Å", "Te": "2 Se at 2.60 Å (88° apart)", "Se1": "1 P at 2.26 Å and 1 Te at 2.60 Å (P–Se–Te 94°)", "Se2": "1 P at 2.23 Å and 1 Te at 2.60 Å (P–Se–Te 93°)", "Se3": "1 P at 2.14 Å"}, "lowest_mixture_of_other_formulas": [{"formula": "P2TeSe6", "space_group": "R3", "share_of_atoms": 0.9, "formation_energy_eV_per_atom": -0.073, "structure_is_by_analogy": true}, {"formula": "Te", "share_of_atoms": 0.1}], "energy_above_that_mixture_meV_per_atom": 65}, "structure": {"cell": {"a": 6.456, "b": 10.351, "c": 10.313, "beta": 121.79}, "sites": [["P", "4e", 0.0492, 0.081, 0.4502], ["Te", "4e", 0.2083, 0.1362, 0.1725], ["Se", "4e", 0.0915, 0.5013, 0.2862], ["Se", "4e", 0.1682, 0.7507, 0.0547], ["Se", "4e", 0.429, 0.1235, 0.5968]], "relaxed_in": "r²SCAN+rVV10", "before_relaxation": {"source": "a calculated one from the Alexandria database", "space_group": "P2_1/c", "cell": {"a": 7.008, "b": 11.332, "c": 9.878, "beta": 122.66}, "sites": [["P", "4e", 0.0448, 0.0761, 0.4488], ["Te", "4e", 0.1812, 0.1542, 0.1603], ["Se", "4e", 0.0759, 0.5078, 0.3056], ["Se", "4e", 0.1722, 0.7281, 0.0601], ["Se", "4e", 0.399, 0.1199, 0.6073]]}}, "notes_on_the_results": {"notes": ["DFT reaches this structure both by itself and after a learned potential has taken the relaxation's first steps. No distortion of lower symmetry was looked for, except any that an order of spins or orbitals brings, so the crystal may be unstable against one.", "The strongest bonds, judged by their lengths, form layers, and the shortest contact between those is Se–Se at 3.40 Å.", "The formation energy is relative to black P (measured enthalpies usually start from red P or else from white P, which lies higher), trigonal Te and trigonal Se.", "No moments survive from a start with parallel spins.", "The band gap is indirect, from the zone-boundary point k = (0.5, 0, 0) to a point near k = (0.04, 0.04, −0.04). The least direct gap lies at the zone-boundary point k = (0.5, 0, 0). Here k is in the reciprocal axes of the conventional cell."]}, "run_times": {"relaxation_and_ground_state": ["The learned potential PET-MAD, first guess at the structure, which DFT may not use (20 atoms): 16 s on 4 vCPUs (AMD EPYC).", "r²SCAN+rVV10 single point, 2 runs (20 atoms, 20 k-points, spin-polarised): 9 to 13 s each on 16 vCPUs (AMD EPYC).", "r²SCAN+rVV10 single point (20 atoms, 24 k-points): 22 s on 4 vCPUs (AMD EPYC).", "r²SCAN+rVV10 relaxation, 4 runs (20 atoms): from 20 s (72 k-points, 2 steps) to 45 s (36 k-points, 14 steps) on 16 vCPUs (AMD EPYC), summing to 1.9 min.", "r²SCAN+rVV10 single point with band energies, 2 runs (20 atoms, 45 k-points): 12 s (bands at 10 k-points) and 32 s (bands at 67 k-points) on 16 vCPUs (AMD EPYC).", "r²SCAN+rVV10+SOC single point with band energies (20 atoms, 24 k-points, bands at 15 k-points): 36 s on 16 vCPUs (AMD EPYC).", "Together these used 60 vCPU-minutes."]}}